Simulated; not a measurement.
{"formula": "Ce5Mn2B6", "space_group": "R-3m", "property": "Bader charges", "method": {"name": "r²SCAN, with Bader's analysis of the density", "program": "our DFT code", "known_error": "In our tests on over 100 crystals, our DFT code's and VASP's mean charges of an element differed by 0.01 e in the median, and by about 0.3 e at most, in perchlorates, where our DFT code's match a calculation with all the electrons."}, "notes": ["Sites are numbered by element in the order of the structure's list, and are given only where an element's atoms differ by 0.05 e or more.", "A Bader charge is not an oxidation state: in a salt it's usually smaller, and in an alloy it also counts how the atoms share the space.", "Our own script averages the atoms' charges, and gives any maximum of the density on a bond between two like atoms of a non-metal or metalloid to those atoms.", "Electrons between the atoms, as in an electride, count as an atom's unless the density has a maximum there.", "The remaining notes are on the crystal's structure and ground state.", "r²SCAN leaves the 4f electron of trivalent Ce at the Fermi level, which can make an insulator a metal. A partly filled 4f shell has several states in r²SCAN, and a calculation can end in one that is up to 0.1 eV per atom above the lowest.", "r²SCAN can give a metal moments that are too large, or that the real one lacks, and can choose the wrong order."], "values": {"mean_charges_e": {"Ce": 0.7, "Mn": -0.06, "B": -0.56}, "charges_of_unlike_sites_e": {"Ce1": 0.43, "Ce2": 0.79, "Ce3": 0.75}, "mean_basin_volumes_Å3": {"Ce": 25.4, "Mn": 14.7, "B": 8.5}}, "structure": {"cell": {"a": 5.343, "c": 25.198}, "sites": [["Ce", "3a", 0, 0, 0], ["Ce", "6c", 0, 0, 0.2505], ["Ce", "6c", 0, 0, 0.4162], ["Mn", "6c", 0, 0, 0.1156], ["B", "18g", 0.3331, 0, 0.5]], "relaxed_in": "r²SCAN", "starting_structure": "a calculated one, made by putting other elements into a structure from the Materials Project or the Crystallography Open Database and relaxing it with the learned potential PET-OMat"}, "ground_state": {"method": "r²SCAN", "program": "our DFT code", "energy_above_hull_meV_per_atom": 0, "magnetic_order": "antiferromagnetic"}, "run_times": {"this_property": ["Our DFT code, r²SCAN single point with Bader charges (26 atoms, 256 k-points, spin-polarised): 5.1 min on 16 vCPUs (AMD EPYC)."]}}